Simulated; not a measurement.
{"formula": "Mn3NiRh12", "space_group": "P4/mmm", "property": "electric field gradients and quadrupole couplings", "method": {"name": "r²SCAN", "program": "our DFT code", "known_error": "In our tests on 74 crystals, none a known magnet or with a U, 83 quadrupole couplings lay typically 10% from the measured ones, but small ones can be far off, and in four salts with nearly degenerate d orbitals Fe's Mössbauer splittings were mostly 1.6 to 3 times too large."}, "notes": ["The gradients are for atoms at rest. Vzz is the tensor's principal value of largest size. A coupling is the size of eQVzz/h, for the isotope's tabulated quadrupole moment Q (Stone, IAEA, INDC(NDS)-0833, 2021). A site's number counts its element's sites in the structure's order.", "The gradient at Ni is less sure than the known error says. In our repeats of gradients over 0.3 × 10²¹ V/m² that passed our other checks, our DFT code's and VASP's sizes differed by over a quarter at 17 of 48 sites of Ni and 12 of 44 of Ir, against 4% of all others.", "The gradients are those of the magnetic state, whose order, uneven filling of the orbitals or slight distortion can give a site a gradient or an asymmetry that the structure's symmetry forbids. Where it makes a site's atoms differ, the largest is given. An NQR line leaves out the hyperfine field of that order, which would split it.", "The remaining notes are on the crystal's structure and ground state.", "r²SCAN can give a metal moments that are too large, or that the real one lacks, and can choose the wrong order."], "caution": "Some of these results are doubtful; see the notes after them.", "structure": {"cell": {"a": 3.779, "c": 15.187}, "sites": [["Mn", "1a", 0, 0, 0], ["Mn", "2g", 0, 0, 0.2525], ["Ni", "1b", 0, 0, 0.5], ["Rh", "1c", 0.5, 0.5, 0], ["Rh", "1d", 0.5, 0.5, 0.5], ["Rh", "2h", 0.5, 0.5, 0.2514], ["Rh", "4i", 0, 0.5, 0.1261], ["Rh", "4i", 0, 0.5, 0.3782]], "relaxed_in": "r²SCAN", "starting_structure": "a calculated one from the Alexandria database"}, "values": {"sites": {"Mn1": {"Vzz_1e21_V_per_m2": -0.88, "asymmetry": 0.0, "Vzz_axis": "along c", "isotope": "55Mn", "quadrupole_coupling_size_MHz": 7.04, "highest_NQR_line_MHz": 2.11}, "Mn2": {"Vzz_1e21_V_per_m2": -0.65, "asymmetry": 0.0, "Vzz_axis": "along c", "isotope": "55Mn", "quadrupole_coupling_size_MHz": 5.22, "highest_NQR_line_MHz": 1.57}, "Ni": {"Vzz_1e21_V_per_m2": 0.39, "asymmetry": 0.0, "isotope": "61Ni", "quadrupole_coupling_size_MHz": 1.54, "highest_NQR_line_MHz": 0.771}, "Rh1": {"Vzz_1e21_V_per_m2": -1.64, "asymmetry": 0.0}, "Rh2": {"Vzz_1e21_V_per_m2": 0.46, "asymmetry": 0.0}, "Rh3": {"Vzz_1e21_V_per_m2": -1.37, "asymmetry": 0.0}, "Rh4": {"Vzz_1e21_V_per_m2": -0.39, "asymmetry": 0.91}, "Rh5": {"Vzz_1e21_V_per_m2": -0.44, "asymmetry": 0.93}}}, "ground_state": {"method": "r²SCAN", "program": "our DFT code", "energy_above_hull_meV_per_atom": 21, "magnetic_order": "ferrimagnetic"}, "notes_on_the_results": {"notes": ["At Mn1, a coarser mesh of k-points changes the gradient by 9%.", "By Löwdin's projections, Mn1's d orbitals hold 5.52 electrons, and dxy + dx²−y² − (dxz + dyz)/2 − dz² is −0.04, with z along the axis of Vzz; Mn2's d orbitals hold 5.50 electrons, and dxy + dx²−y² − (dxz + dyz)/2 − dz² is −0.03, with z along the axis of Vzz. These counts move charge from anions to cations, so they compare only between sites with like neighbours, and to about 0.03 electron. A positive imbalance makes Vzz more positive, but uneven p orbitals, which aren't counted, often outweigh it.", "At Ni, Rh1, Rh2, Rh3, Rh4 and Rh5, a coarser mesh of k-points may change the gradient by up to a quarter, or by 0.04 × 10²¹ V/m² where it is small.", "Where the asymmetry is near 1, Vzz's sign and axis say little."]}, "run_times": {"this_property": ["Our DFT code, r²SCAN single point with electric field gradients, 2 runs (16 atoms, spin-polarised): 61 s (864 k-points) and 64 s (392 k-points) on 16 vCPUs.", "Our DFT code, r²SCAN single point (16 atoms, 972 k-points, spin-polarised): 85 s on 16 vCPUs (AMD EPYC).", "Together these used 56 vCPU-minutes."]}}